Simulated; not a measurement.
{"series": "CH3CHCH2* → CH3CHCH* + H* on CoSi₂(111)", "what_changes": "the layer that covers the face", "about": "These values are gathered from the members' own records, and the series may have further members that aren't given here. A pair of members is compared in the methods that have both. The methods disagree on it if two put it in opposite orders, each by more than any stated margin, and it's otherwise too close to tell if one is within that margin. Signs are counted likewise. A percentage is null where the mean size is within the margin. Agreement between methods doesn't show that they're right.", "quantities": [{"quantity": "the top above the free molecule, in eV", "methods_and_checks": ["Plane-wave PAW DFT. rev-vdW-DF2 made the structures and vibrations, from starts that learned potentials proposed, and r²SCAN+rVV10, optB88-vdW and RPBE are single points on those structures. optB88-vdW is close kin to rev-vdW-DF2, so their agreement shows little. RPBE has no dispersion, so it binds large fragments too weakly, to the slab and to each other. A star marks what is adsorbed. Energies are electronic, with no zero-point energy unless they say so. PET-MAD ran with D3 dispersion. A covered cell keeps its whole layer, and no barrier to getting through that is counted. Against 15 barriers of small molecules on Ru, Rh, Ir and NiAl, derived from measurements (three are those of functionals that match molecular beams, one of them RPBE), the mean absolute error was 0.41 eV (46% of the mean size) in rev-vdW-DF2, 0.50 (55%) in r²SCAN+rVV10, 0.35 (39%) in optB88-vdW and 0.16 (18%) in RPBE. On average rev-vdW-DF2 put the 7 from the gas 0.56 eV (77%) too low, the 5 splittings on the surface 0.29 eV (31%) too low and the 3 recombinations 0.28 eV (22%) too high. In rev-vdW-DF2, 29 differences between them of over 0.2 eV (0.87 on average) were 58% off, and 86% had the right sign. So rev-vdW-DF2 missed our pass mark (0.2 eV and 25%, with differences under 50% off and 85% right in sign). RPBE met it. Trends between faces are barely tested. No measured case had a halogen, a precursor or a large ligand, or was on Mo or a silicide. That check is of clean faces. Among spectators only two values were checked, water's binding among O on Ru and CO's barrier to burning among O on Rh (with 0.44 of a layer, against the measured 0.5), and the mean absolute error was 0.18 eV (20% of the mean size) in rev-vdW-DF2, 0.33 (37%) in r²SCAN+rVV10, 0.18 (21%) in optB88-vdW and 0.27 (30%) in RPBE. These are too few for a pass."], "members": [{"member": "none", "rev-vdW-DF2": 0.03, "r²SCAN+rVV10": -0.22, "optB88-vdW": 0.12, "RPBE": 0.91}, {"member": "Si*, 18 in the cell, or 16.1 a nm²", "note": "Its own record lists doubts.", "rev-vdW-DF2": 0.43, "r²SCAN+rVV10": 0.29, "optB88-vdW": 0.45, "RPBE": 1.03}], "agreement": {"margin": 0.05, "all methods but RPBE": {"on_each_member's_sign": {"agree": 1, "disagree": 1}, "on_each_pair's_order": {"agree": 1, "disagree": 0}}, "all methods": {"on_each_member's_sign": {"agree": 1, "disagree": 1}, "on_each_pair's_order": {"agree": 1, "disagree": 0}}, "r²SCAN+rVV10 against rev-vdW-DF2": {"on_each_member's_sign": {"agree": 1, "disagree": 0, "too_close_to_tell": 1}, "on_each_pair's_order": {"agree": 1, "disagree": 0}, "mean_difference": -0.195, "mean_absolute_difference_as_percent_of_the_mean_size": 84.8, "mean_absolute_difference_in_changes_between_members_as_percent_of_their_mean_size": 27.5}, "optB88-vdW against rev-vdW-DF2": {"on_each_member's_sign": {"agree": 1, "disagree": 0, "too_close_to_tell": 1}, "on_each_pair's_order": {"agree": 1, "disagree": 0}, "mean_difference": 0.055, "mean_absolute_difference_as_percent_of_the_mean_size": 23.9, "mean_absolute_difference_in_changes_between_members_as_percent_of_their_mean_size": 17.5}, "RPBE against rev-vdW-DF2": {"on_each_member's_sign": {"agree": 1, "disagree": 0, "too_close_to_tell": 1}, "on_each_pair's_order": {"agree": 1, "disagree": 0}, "mean_difference": 0.74, "mean_absolute_difference_as_percent_of_the_mean_size": 321.7, "mean_absolute_difference_in_changes_between_members_as_percent_of_their_mean_size": 70.0}}}]}